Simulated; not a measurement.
{"formula": "EuC2", "space_group": "I4/mmm", "property": "surface energy and work function", "of": {"face": "(0 0 1)", "termination": "C, with Eu at 0.63 Å beneath it as cut"}, "method": {"name": "r²SCAN on a slab", "program": "dft", "known_error": "In our r²SCAN tests on four faces of Fe and Ni, work functions were 0.25 to 1.0 eV too low, and Fe's mean surface energy matched measurement; other magnets' are untested."}, "notes": ["Those differ slightly, which adds to the error of any difference between the runs, and can by itself fail a check.", "The slab was started in the crystal's magnetic order, and no other was tried at the face.", "The surface stress is rough: in our test on one face of a metal, it went from 0.8 to 1.9 N/m with the mesh and the thickness.", "The moments are sizes, for each element's outermost atoms, however deep those lie. Each is within a sphere whose radius is about 0.4 of its atom's shortest bond, so a change in that bond at the face changes the value by that alone.", "The cut breaks 13.0 Eu–C (2.64 Å) bonds per nm², for the two new faces together.", "The slab is bare and stoichiometric. A learned potential (PET-OMat) chose its cut and starting positions, from which r²SCAN relaxed it. A reconstruction may have been missed, and no other thickness was tried.", "The remaining notes are on the crystal's structure and ground state.", "r²SCAN puts Eu's filled 4f levels too high, which narrows the gap of a compound of divalent Eu or closes it, and its volume can be 5% too small. It also binds trivalent Eu too weakly, by about 0.6 eV for each Eu atom beyond its usual error, in our test against measurement.", "r²SCAN can choose the wrong magnetic order in a metal."], "structure": {"cell": {"a": 3.918, "c": 6.536}, "sites": [["Eu", "2a", 0, 0, 0], ["C", "4e", 0, 0, 0.4032]], "relaxed_in": "r²SCAN", "starting_structure": "a calculated one from the Materials Project", "slab": {"atoms": 12, "thickness_A": 13.1, "surface_cell": {"a": 3.92, "b": 3.92, "gamma": 90.0}}}, "values": {"surface_energy_J_per_m2": 0.76, "work_function_eV": 4.08, "tensile_surface_stress_averaged_over_directions_N_per_m": 0.7, "outer_atoms_move_out_from_slab_middle_A": {"C": -0.05}, "moment_within_spheres_of_topmost_atoms_μB": {"Eu": 6.62}, "their_moment_within_spheres_in_the_crystal_μB": {"Eu": 6.57}}, "ground_state": {"method": "r²SCAN", "program": "dft", "energy_above_hull_meV_per_atom": 37, "magnetic_order": "antiferromagnetic"}, "run_times": {"this_property": ["The learned potential PET-OMat, first guess at the structure, which DFT may not use (12 atoms): 8 s on 4 vCPUs (Intel Xeon).", "The learned potential PET-OMat, screening and relaxations of candidate slabs, 4 runs: from 36 s (at most 96 atoms, 1 face) to 9.3 min (at most 96 atoms, 12 faces) on 16 vCPUs (AMD EPYC), summing to 17 min.", "r²SCAN relaxation in a fixed cell (48 atoms, 21 k-points, spin-polarised, cell with vacuum, 4 steps): 5 s on one H100 GPU.", "r²SCAN single point (48 atoms, 50 k-points, spin-polarised, cell with vacuum): 98 s on 16 vCPUs (Intel Xeon).", "r²SCAN single point, 2 runs (12 atoms, spin-polarised): 71 s (980 k-points) and 73 s (1,200 k-points) on 4 vCPUs.", "r²SCAN relaxation in a fixed cell (12 atoms, 100 k-points, spin-polarised, cell with vacuum, 4 steps): 3.7 min on 4 vCPUs (Intel Xeon 6975P-C).", "r²SCAN single point (12 atoms, 196 k-points, spin-polarised, cell with vacuum): 2.2 min on 4 vCPUs (Intel Xeon Platinum 8488C).", "r²SCAN single point (48 atoms, 56 k-points, spin-polarised, cell with vacuum): 63 min on 32 vCPUs (Intel Xeon).", "r²SCAN relaxation in a fixed cell, 2 runs (48 atoms, 30 k-points, spin-polarised, cell with vacuum): 6.1 min (5 steps) and 10 min (6 steps) on 16 vCPUs (Intel Xeon).", "r²SCAN single point, 2 runs (spin-polarised): 70 s (12 atoms, 1,120 k-points) and 5.3 min (48 atoms, 56 k-points, cell with vacuum) on 16 vCPUs (Intel Xeon).", "Together these used 45 vCPU-hours and 5 s of an H100.", "These runs were for 4 cuts of its faces together."]}}